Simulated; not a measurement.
{"formula": "CuFeI2Br2", "space_group": "P1", "property": "orbital make-up of the electronic states", "method": {"name": "r²SCAN+U+rVV10 (U = 2.5 eV on Fe), with Löwdin's projections of the states", "program": "our DFT code", "known_error": "In our tests on eleven compounds of Cr to Ni, VASP's U, which acts on other orbitals than our DFT code's, gave the d states 1 to 9 points more of the valence edge, in one made the lowest empty state another band's, and moved the d states' centre up by up to 0.4 eV and the anion's p down by up to 0.6 in the five where those were compared, while another choice of orbitals often changes a share by 10 to 60% of itself."}, "notes": ["Our DFT code projects the states on free atoms' orbitals, made orthogonal by Löwdin's method, and our own script averages over energy, so counts and shares are approximate.", "A shell's centre is the mean energy of the middle 80% of its filled states, over all its element's atoms, and its marks are the means around their 10% and 90% points. Its count includes its share of the bonds, so a formally empty shell has one too.", "Energies are from the valence-band top, and states are counted down to −12 eV, or −17 for I 5p and Br 4p. A shell may have gaps between its marks, so its centre is a mean and needn't be a level. Weight in a distant band can pull a mark far out, and the centre too.", "The U lowers the filled states of the shell that it acts on and raises the empty ones, so these figures depend on its size.", "The shares of the highest filled and the lowest empty state are means over any states that are degenerate with them. Those within 0.3 eV can differ, since a flatter band nearby can outweigh that state.", "The rest of the states lies in shells that aren't named, such as most elements' outer s, or in no orbital, as between the atoms. Most metals' empty p shells aren't projected on, so their neighbours' counts and shares take in part of that weight.", "These states are calculated without spin–orbit coupling, which would split Br 4p and I 5p.", "The remaining notes are on the crystal's structure and ground state.", "r²SCAN binds monovalent Cu in halides too weakly against divalent Cu and the metal, by 0.3 to 0.5 eV for each Cu atom in our tests against measurement. So it makes the real CuCl, CuBr and CuI unstable, and halides with less Cu too stable.", "In our tests on five chlorides and bromides, the gap in r²SCAN with a U was up to 1.5 eV too narrow.", "r²SCAN+U+rVV10 can choose the wrong magnetic order, or give one to a crystal that really has none."], "values": {"filled_shells": {"Cu 3d": {"electrons_per_atom": 9.8, "centre_eV": -1.01, "lower_mark_eV": -2.8, "upper_mark_eV": -0.2}, "Fe 3d": {"electrons_per_atom": 6.1, "centre_eV": -5.94, "lower_mark_eV": -6.7, "upper_mark_eV": -1.7}, "I 5p": {"electrons_per_atom": 5.4, "centre_eV": -2.26, "lower_mark_eV": -4.1, "upper_mark_eV": -0.4}, "Br 4p": {"electrons_per_atom": 5.5, "centre_eV": -2.98, "lower_mark_eV": -4.6, "upper_mark_eV": -1.1}}, "shares_within_0.3_eV_of_the_valence_band_top_percent": {"Cu 3d": 53, "I 5p": 28, "Br 4p": 13, "Fe 3d": 4, "the rest": 2}, "shares_within_0.3_eV_of_the_conduction_band_bottom_percent": {"Fe 3d": 66, "I 5p": 17, "Br 4p": 9, "Cu 3d": 4, "the rest": 4}, "shares_of_the_highest_filled_state_percent": {"Cu 3d": 45, "I 5p": 44, "Br 4p": 9, "Fe 3d": 1, "the rest": 1}, "shares_of_the_lowest_empty_state_percent": {"Fe 3d": 67, "I 5p": 18, "Br 4p": 8, "Cu 3d": 3, "the rest": 4}}, "structure": {"cell": {"a": 5.838, "b": 5.832, "c": 6.836, "alpha": 114.19, "beta": 114.25, "gamma": 90.28}, "sites": [["Cu", "1a", 0, 0, 0], ["Fe", "1a", 0.2287, 0.7586, 0.5], ["I", "1a", 0.3775, 0.3873, 0.248], ["I", "1a", 0.6162, 0.1379, 0.7495], ["Br", "1a", 0.1214, 0.6379, 0.7499], ["Br", "1a", 0.8781, 0.8746, 0.2491]], "relaxed_in": "r²SCAN+U+rVV10 (U = 2.5 eV on Fe)", "starting_structure": "a calculated one from the Open Quantum Materials Database"}, "ground_state": {"method": "r²SCAN+U+rVV10", "program": "our DFT code", "energy_above_hull_meV_per_atom": 108, "magnetic_order": "antiferromagnetic"}, "run_times": {"this_property": ["Our DFT code, r²SCAN+U+rVV10 single point with density of states (12 atoms, 75 k-points, 500-point k-mesh for the density of states, spin-polarised): 4.6 min on 16 vCPUs (Intel Xeon)."]}}